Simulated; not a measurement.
{"step": "CHCCHCHCCH* → CHCCHCHCC* + H*", "face": "Mo(111)", "about": "Part of a network of reactions for the thermal atomic layer deposition of Mo on itself. The slab was cut from the crystal at rev-vdW-DF2's lattice (a = 3.149 Å), and is 9.7 Å thick, with its lowest 50% of atoms held. In rev-vdW-DF2 its surface energy is 8% above that of the lowest face that was tried, (110). In rev-vdW-DF2's tests of this slab with Cl, CO and an adatom, a finer k-mesh than the energies' moved an energy of adsorption by up to 0.03 eV (1.5%), a wider cell (where the site was the same) by 0.010 eV (0.6%), and more held layers by 0.06 eV (3.7%), where the percentages are of those energies' mean size.", "method": "Plane-wave PAW DFT in our DFT code. rev-vdW-DF2 made the structures and vibrations, from starts that learned potentials proposed, and r²SCAN+rVV10, optB88-vdW and RPBE are single points on those structures. optB88-vdW is close kin to rev-vdW-DF2, so their agreement shows little, and RPBE has no dispersion, so it binds large fragments too weakly. A star marks what is adsorbed. Each fragment is alone in its cell on a clean face, where a film that grows is crowded and rough. Energies are electronic, with no zero-point energy unless they say so. The slab is Mo84, with its lowest 42 atoms held, in a cell of 1.20 nm² by 25 Å, with a dipole correction. Its k-mesh is 2×2 shifted for structures and 3×3 shifted for energies, which are extrapolated from a Gaussian smearing of 0.2 eV. Each energy had a search for lower electronic states. rev-vdW-DF2's also tested for a magnet, and the other methods have spin only where it found one. Wavenumbers are with the slab held still, so by the reduced mass the stretch of a bond to one of its atoms is too low, by up to about half where that atom is much the lighter. Reactants and products are each at their lowest found, and apart, from runs that aren't among those timed here. Free molecules and solids were relaxed in rev-vdW-DF2 too, in cells and meshes of their own, and each method has one cutoff for them and the slab. Atoms count as bonded within 1.22 times the sum of their covalent radii plus 0.1 Å, and hollows of different stacking aren't told apart.", "search": "The learned potential PET-MAD began 18 scans and 40 guesses with the bonds half made, and refined the lowest, which it also tried at 24 other places. Another learned potential climbed from 32 copies of the lowest tops. DFT tried 1 of the lowest paths, and a lower one may exist. Moves between sites and conformers are taken to be faster than the step. One calculator jumped between all these structures, which is the likely cause of any warning on its trajectory's energy.", "known_errors": ["Against 15 barriers of small molecules on Ru, Rh, Ir and NiAl, derived from measurements (three are those of functionals that match molecular beams, one of them RPBE), the mean absolute error was 0.41 eV (46% of the mean size) in rev-vdW-DF2, 0.50 (55%) in r²SCAN+rVV10, 0.35 (39%) in optB88-vdW and 0.16 (18%) in RPBE. On average rev-vdW-DF2 put the 7 from the gas 0.56 eV (77%) too low, the 5 splittings on the surface 0.29 eV (31%) too low and the 3 recombinations 0.28 eV (22%) too high. In rev-vdW-DF2, 29 differences between them of over 0.2 eV (0.87 on average) were 58% off, and 86% had the right sign. So rev-vdW-DF2 missed our pass mark (0.2 eV and 25%, with differences under 50% off and 85% right in sign). RPBE met it. Trends between faces are barely tested. No measured case had a halogen, a precursor or a large ligand, or was on Mo or a silicide.", "A random 162 steps were searched again on PET-MAD alone, about three times as hard and from another seed. In rev-vdW-DF2 its top was over 0.1 eV lower (about 14% of a typical barrier) in 24, and that much higher in 11. Only 10 of the lower ones were converged saddles that lead to the products, and those were at most 0.5 eV lower.", "As a test of the program alone, VASP made r²SCAN+rVV10 single points on the same structures for 1099 steps of smaller fragments without spin. Its barriers differed from our DFT code's by a mean 0.004 eV (0.6% of their mean size), and by at most 0.03."], "outcome": "The top is a saddle that was converged on DFT's forces, with a negative curvature along its mode. DFT relaxations from its two sides gave the structures before and after it. Those could stop at 0.05 eV/Å, so either may be a shelf and no true minimum.", "top_above_the_reactants_eV": {"rev-vdW-DF2": 0.56, "r²SCAN+rVV10": 0.57, "optB88-vdW": 0.59, "RPBE": 0.56, "range": "0.03 eV, 5% of their mean size (0.03 eV without RPBE)"}, "top_above_the_free_molecule_eV": {"rev-vdW-DF2": -6.76, "r²SCAN+rVV10": -7.32, "optB88-vdW": -6.22, "RPBE": -4.74, "range": "2.58 eV, 41% of their mean size (1.10 eV without RPBE)", "signs": "agree"}, "reaction_energy_eV": {"rev-vdW-DF2": -0.26, "r²SCAN+rVV10": -0.31, "optB88-vdW": -0.26, "RPBE": -0.29, "range": "0.05 eV, 18% of their mean size (0.05 eV without RPBE)", "signs": "agree"}, "rates": {"about": "By transition-state theory, at kT/h over the highest in free energy of the top and the two sides, with no tunnelling, diffusion or count of equivalent paths. Where two fragments meet, a constant is per site, and is to be multiplied by both coverages. The adsorbate's atoms vibrate harmonically on a rigid slab, with imaginary modes and those under 50 cm⁻¹ raised to that, which understates the entropy of what is loosely bound.", "°C": [200, 300, 400], "forward": {"rev-vdW-DF2_zero_point_change_to_the_top_eV": -0.12, "rev-vdW-DF2_prefactor_over_the_top_at_300_°C_per_s": "1.1e+13", "log10_rate_constant_per_s": {"rev-vdW-DF2": [8.4, 9.2, 9.9], "r²SCAN+rVV10": [8.2, 9.1, 9.8], "optB88-vdW": [8.0, 8.9, 9.6], "RPBE": [8.3, 9.2, 9.8], "range": [0.4, 0.3, 0.3], "range_without_RPBE": [0.4, 0.3, 0.3]}}, "backward": {"rev-vdW-DF2_zero_point_change_to_the_top_eV": -0.02, "rev-vdW-DF2_prefactor_over_the_top_at_300_°C_per_s": "7.2e+12", "log10_rate_constant_per_s": {"rev-vdW-DF2": [4.3, 5.9, 6.9], "r²SCAN+rVV10": [3.6, 5.3, 6.4], "optB88-vdW": [3.9, 5.5, 6.6], "RPBE": [3.9, 5.5, 6.6], "range": [0.7, 0.6, 0.5], "range_without_RPBE": [0.7, 0.6, 0.5]}}, "from_the_gas": {"about": "Of an ideal gas that is trapped at every collision, and then either leaves or takes this step, on 15 sites a nm².", "collisions_per_site_and_s_at_10_Pa": [9300.0, 8400.0, 7800.0], "log10_chance_per_collision": {"rev-vdW-DF2": [0.0, 0.0, 0.0], "r²SCAN+rVV10": [0.0, 0.0, 0.0], "optB88-vdW": [0.0, 0.0, 0.0], "RPBE": [0.0, 0.0, 0.0], "range": [0.0, 0.0, 0.0], "range_without_RPBE": [0.0, 0.0, 0.0]}}}, "in_rev-vdW-DF2": {"apart": {"CHCCHCHCCH*": "C to 4 Mo (×4); C to 1 Mo (×2)", "CHCCHCHCC*": "C to 4 Mo (×4); C to 1 Mo (×2)", "H*": "H to 2 Mo"}, "along_the_path": {"before": {"eV_against_the_top_on_the_structures_mesh": -0.56, "parting_C9–H10_Å": 1.13, "bonded": "C to 4 Mo (×4); C to 1 Mo (×2)"}, "top": {"eV_against_the_top_on_the_structures_mesh": 0.0, "parting_C9–H10_Å": 1.54, "bonded": "C to 4 Mo (×4); C to 1 Mo (×2); H to 1 Mo"}, "after": {"eV_against_the_top_on_the_structures_mesh": -0.82, "parting_C9–H10_Å": 2.75, "bonded": "C to 4 Mo (×4); C to 1 Mo (×2); H to 2 Mo"}}, "at_the_top": {"bonds_to_the_slab_Å": {"C1–Mo(s)": [2.26, 2.27, 2.3, 2.43], "C3–Mo(s)": [2.22, 2.33, 2.43, 2.5], "C4–Mo(s)": [2.31], "C6–Mo(s)": [2.31], "C8–Mo(s)": [2.26, 2.29, 2.48, 2.5], "C9–Mo(s)": [2.21, 2.22, 2.23, 2.33], "H10–Mo(s)": [1.8]}, "own_bonds_Å": {"C1–C3": 1.48, "C3–C4": 1.45, "C4–C6": 1.43, "C6–C8": 1.45, "C8–C9": 1.47}, "bader_charge_e": -2.95, "bader_charges_e": {"C1": -0.71, "C3": -0.53, "C4": -0.15, "C6": -0.14, "C8": -0.53, "C9": -0.78}, "work_function_eV": {"clean": 4.27, "with_it": 4.14}, "d_band_centre_of_the_bonded_atoms_when_clean_eV": -0.17, "largest_move_of_a_slab_atom_Å": 0.14, "wavenumbers_cm-1": "1010i 226 255 305 310 328 346 380 390 420 465 491 541 647 684 707 751 802 866 953 1064 1073 1133 1160 1320 1345 1646 2578 3026 3043", "structure_Å": "C1 0.00 0.00 0.67; H2 0.60 -0.34 1.57; C3 -1.40 -0.45 0.78; C4 -1.88 -1.29 1.86; H5 -1.21 -1.55 2.69; C6 -3.22 -1.76 1.86; H7 -3.57 -2.40 2.69; C8 -4.13 -1.41 0.78; C9 -5.43 -2.03 0.54; H10 -5.04 -3.38 1.19; Mo(s) -0.47 -0.74 -1.45; Mo(s) 1.24 1.32 -0.69; Mo(s) -1.29 1.76 0.03; Mo(s) 2.02 -1.20 0.06; Mo(s) -3.02 -0.12 -0.71; Mo(s) -2.13 -2.73 0.07; Mo(s) -4.62 -2.17 -1.52; Mo(s) -5.53 0.24 0.04; Mo(s) -7.26 -1.62 -0.66; Mo(s) -6.29 -4.02 0.07"}}, "notes": ["No barrier was sought between the gas and its adsorbed state."], "run_times": ["a search for a fragment's poses with the learned potential PET-MAD (94 atoms): 500 s on 16 vCPUs (AMD EPYC).", "a search for a step's saddles with the learned potential PET-MAD (94 atoms): 573 s on 16 vCPUs (AMD EPYC).", "rev-vdW-DF2 search for a saddle and its ends in our DFT code, with the learned potential PET-MAD choosing the steps (94 atoms): 542 s on 16 vCPUs (AMD EPYC).", "rev-vdW-DF2 relaxation of a slab in our DFT code (84 atoms): 71 s on 16 vCPUs (Intel Xeon).", "rev-vdW-DF2 single point on a slab in our DFT code, with a search for lower electronic states, 3 runs (84 to 94 atoms): 55 to 929 s each on 16 vCPUs (AMD EPYC, Intel Xeon).", "r²SCAN+rVV10 single point on a slab in our DFT code, with a search for lower electronic states, 2 runs (84 to 94 atoms): 183 to 203 s each on 16 vCPUs (AMD EPYC).", "optB88-vdW single point on a slab in our DFT code, with a search for lower electronic states, 2 runs (84 to 94 atoms): 75 to 81 s each on 16 vCPUs (AMD EPYC, Intel Xeon).", "RPBE single point on a slab in our DFT code, with a search for lower electronic states, 2 runs (84 to 94 atoms): 168 to 253 s each on 16 vCPUs (Intel Xeon).", "searches for saddles and their ends with a learned potential, and not DFT (94 atoms): 21 s on one shared H100.", "rev-vdW-DF2 force constants of an adsorbate by finite differences in our DFT code, 2 runs (94 atoms): 763 to 2,050 s each on 16 vCPUs (AMD EPYC, Intel Xeon)."]}